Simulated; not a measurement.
{"formula": "Cu3Au", "space_group": "Pm-3m", "property": "the elastic constants, and the bulk, shear and Young's moduli", "method": {"name": "small strains, starting from the crystal as relaxed in optB88-vdW", "program": "VASP 6.6.1", "run_in": "optB88-vdW", "as_run": ["VASP strained the relaxed crystal, in optB88-vdW."], "in_general": "The cell is strained slightly along each independent direction, its atoms are relaxed, and the elastic constants are read from the stresses, in the ground state's own method and magnetic order. The moduli are Hill's means for a dense polycrystal at 0 K. They say how a perfect crystal gives at first, and nothing of when it yields or breaks. Our DFT code, VASP or ABINIT gives the forces and stresses, and our own scripts fit the constants to them. Outside our DFT code they also relax the atoms, and they correct VASP's stress for its cutoff."}, "notes": ["VASP strained the relaxed crystal, in optB88-vdW."], "values": {"bulk_modulus_in_GPa": 141, "shear_modulus_in_GPa": 42, "Young's_modulus_in_GPa": 114}, "structure": {"cell": {"a": 3.783}, "sites": [["Cu", "3c", 0, 0.5, 0.5], ["Au", "1a", 0, 0, 0]], "relaxed_in": "optB88-vdW", "starting_structure": "a measured one from the Crystallography Open Database"}, "notes_on_the_results": {"notes": ["Elastic constants in GPa (atoms relaxed under strains of about 2%): C₁₁ = 174, C₁₂ = 124, C₄₄ = 59.0.", "A polycrystal, by Hill's mean: bulk modulus 141 GPa, shear modulus 41.8 GPa, Young's modulus 114 GPa, Poisson's ratio 0.36."]}, "run_times": {"this_calculation": ["The learned potential PET-OMat, finite-difference Hessian to precondition DFT's relaxation, 2 runs (4 atoms): 1 s each on 4 vCPUs (AMD EPYC).", "VASP, optB88-vdW relaxation in a fixed cell for the elastic constants, 2 runs (4 atoms, 20×20×20 k-mesh, 1 step): 4.9 to 6.8 min each on 16 vCPUs.", "Together these used 3.1 vCPU-hours."]}}